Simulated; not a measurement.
{"formula": "ZrTa4Nb", "space_group": "P-3m1", "property": "plasma frequency and Fermi velocity", "method": {"name": "r²SCAN", "program": "The DFT code and BoltzTraP2 26.3.1", "known_error": "In our tests on 28 metals, its plasma frequencies missed the measured ones by 13% in the median and were mostly too high, most of all in the magnets Fe and FeSn, at 1.7 and 2.6 times the measured."}, "notes": ["The sums over the Fermi surface are at 300 K, without spin–orbit coupling. The plasma frequency is Drude's, unscreened. All electrons are taken to have one mean free path λ, which isn't calculated. Correlations that make electrons heavier are left out."], "caution": "Some of these results are doubtful; see the notes after them.", "values": {"plasma_frequency_eV": 6.48, "rms_fermi_velocity_1e5_m_per_s": 4.68, "resistivity_times_mean_free_path_1e-16_ohm_m2": 6.04, "lowest_plasma_frequency_eV": 6.29, "highest_plasma_frequency_eV": 6.85, "resistivity_times_mean_free_path_along_best_axis_1e-16_ohm_m2": 5.76, "resistivity_times_mean_free_path_along_worst_axis_1e-16_ohm_m2": 6.2}, "structure": {"cell": {"a": 4.733, "c": 5.778}, "sites": [["Zr", "1a", 0, 0, 0], ["Ta", "2d", "1/3", "2/3", 0.1642], ["Ta", "2d", "1/3", "2/3", 0.6606], ["Nb", "1b", 0, 0, 0.5]], "relaxed_in": "r²SCAN", "starting_structure": "a calculated one from the Alexandria database"}, "ground_state": {"method": "r²SCAN", "program": "dft", "energy_above_hull_meV_per_atom": 98, "magnetic_order": "none"}, "notes_on_the_results": {"notes": ["The plasma frequency is 6.29 eV in the ab plane and 6.85 along c, with a root mean square of 6.48. On their own k-mesh, these sums have 1.37 states per eV and atom at the Fermi level.", "The resistivity times λ is 6.20 × 10⁻¹⁶ Ω m² in the ab plane and 5.76 along c, with a harmonic mean of 6.04.", "A check of the slopes at some points suggests that the interpolation makes the plasma frequency about 5% too low."]}, "run_times": {"this_property": ["r²SCAN single point with band energies, 2 runs (6 atoms, 525 k-points): 15 s (bands at 94 k-points) and 19 s (bands at 231 k-points) on 4 vCPUs (AMD EPYC).", "r²SCAN single point with band energies, 15 runs (6 atoms, 525 k-points): from 6 s (bands at 320 k-points) to 28 s (bands at 2,098 k-points) on 16 vCPUs (AMD EPYC), summing to 3.7 min.", "BoltzTraP2, band interpolation and Boltzmann transport, 4 runs (6 atoms): from 10 s (7 bands, 94 irreducible k-points) to 29 s (8 bands, 1,588 irreducible k-points) on 4 vCPUs (AMD EPYC), summing to 69 s.", "BoltzTraP2, band interpolation and Boltzmann transport, 2 runs (6 atoms, 8 bands): 71 s (4,196 irreducible k-points) and 9.0 min (10,878 irreducible k-points) on 32 vCPUs (AMD EPYC).", "Together these used 6.5 vCPU-hours."]}}